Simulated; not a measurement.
{"formula": "Sr3Rh2Ga", "space_group": "Pnma", "property": "plasma frequency and Fermi velocity", "method": {"name": "r²SCAN", "program": "The DFT code and BoltzTraP2 26.3.1", "known_error": "In our tests on 28 metals, its plasma frequencies missed the measured ones by 13% in the median and were mostly too high, most of all in the magnets Fe and FeSn, at 1.7 and 2.6 times the measured."}, "notes": ["BoltzTraP2 interpolated the bands from 416 irreducible k-points. The sums over the Fermi surface are at 300 K, without spin–orbit coupling. The plasma frequency is Drude's, unscreened. All electrons are taken to have one mean free path λ, which isn't calculated. Correlations that make electrons heavier are left out."], "structure": {"cell": {"a": 12.129, "b": 4.328, "c": 12.663}, "sites": [["Sr", "4c", 0.0709, 0.25, 0.1145], ["Sr", "4c", 0.1833, 0.25, 0.8085], ["Sr", "4c", 0.3777, 0.25, 0.0534], ["Rh", "4c", 0.2973, 0.25, 0.4759], ["Rh", "4c", 0.4473, 0.25, 0.814], ["Ga", "4c", 0.1331, 0.25, 0.3629]], "relaxed_in": "r²SCAN", "starting_structure": "a calculated one from the Alexandria database"}, "values": {"plasma_frequency_eV": 2.13, "rms_fermi_velocity_1e5_m_per_s": 2.99, "resistivity_times_mean_free_path_1e-16_ohm_m2": 34.8, "lowest_plasma_frequency_eV": 1.75, "highest_plasma_frequency_eV": 2.72, "resistivity_times_mean_free_path_along_best_axis_1e-16_ohm_m2": 22.7, "resistivity_times_mean_free_path_along_worst_axis_1e-16_ohm_m2": 49.4}, "ground_state": {"method": "r²SCAN", "program": "dft", "energy_above_hull_meV_per_atom": 63, "magnetic_order": "none"}, "notes_on_the_results": {"notes": ["The plasma frequency is 2.72 eV along b, 1.78 along c and 1.75 along a, with a root mean square of 2.13. On their own k-mesh, these sums have 0.54 states per eV and atom at the Fermi level.", "The resistivity times λ is 22.7 × 10⁻¹⁶ Ω m² along b, 45.9 along c and 49.4 along a, with a harmonic mean of 34.8."]}, "run_times": {"this_property": ["r²SCAN single point with band energies, 7 runs (24 atoms, 84 k-points): from 43 s (bands at 30 k-points) to 3.3 min (bands at 320 k-points) on 16 vCPUs (Intel Xeon), summing to 13 min.", "BoltzTraP2, band interpolation and Boltzmann transport, 4 runs (24 atoms, 10 bands): from 2 s (30 irreducible k-points) to 4 s (74 irreducible k-points) on 4 vCPUs (AMD EPYC), summing to 12 s.", "Together these used 3.4 vCPU-hours."]}}